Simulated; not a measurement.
{"film": "ZrSi2", "face": "ZrSi₂(021)", "precursor": "Zr(N(CH3)2)3Cp", "co_reactants": ["SiCl4", "H2"], "abbreviations": {"CpH": "cyclopentadiene, C5H6", "Cp": "cyclopentadienyl, C5H5"}, "about": "A calculated cycle of thermal atomic layer deposition (ALD), in growth on one face of the film itself, so it says nothing of nucleation on another material. Its values are calculated, and use a measurement only where they say so. The precursor and the process may never have been tried, and volatility wasn't calculated. * marks an adsorbed species, (g) a gas and (s) a solid. Formulas show which atoms are joined, and no multiple bonds.", "caveat": "In rev-vdW-DF2's tests of this slab with Cl, CO and an adatom, a finer k-mesh than the energies' moved an energy of adsorption by up to 0.02 eV (1.3%), a wider cell (where the site was the same) by 0.03 eV (2.3%), and more held layers by 0.10 eV (7.1%), where the percentages are of those energies' mean size. By rev-vdW-DF2's static energies this ending would take up more Si even at the film's Si-poor limit, so a lone fragment here binds to a face that would probably be partly covered.", "series": ["Thermal ALD on ZrSi₂(021) with SiCl4 and then H2, in which the metal's precursor changes", "Thermal ALD on ZrSi₂(021) from Zr(N(CH3)2)3Cp, in which the co-reactant changes", "Thermal ALD from Zr(N(CH3)2)3Cp and SiCl4 and then H2, in which the film or its face changes"], "conditions": "Zr(N(CH3)2)3Cp at 10 Pa for 2 s, then SiCl4 at 100 Pa for 10 s, then H2 at 100 Pa for 10 s, each followed by 5 s in vacuum.", "method": {"slab": "The slab was cut from the crystal at rev-vdW-DF2's lattice (a = 3.698, b = 14.789, c = 3.674 Å), and is 8.9 Å thick, with its lowest 56% of atoms held and Si outermost. In rev-vdW-DF2 it had the lowest surface energy, by only 2.8%, of 36 endings of 9 low-index faces that aren't polar, each in its smallest cell, at chemical potentials midway between those of the film's equilibria with its two neighbouring solids.", "dft": "Plane-wave PAW DFT in our DFT code. Each adsorbed fragment and each step was calculated alone on a slab about 11 to 14 Å wide. Learned potentials proposed poses and paths, and rev-vdW-DF2 gave the structures and the adsorbates' harmonic vibrations. r²SCAN+rVV10, optB88-vdW and RPBE are single points on those. optB88-vdW is close kin to rev-vdW-DF2, so their agreement shows little. RPBE has no dispersion, and can leave a molecule unbound on those structures, which acts as a false barrier to its landing, so its kinetics means little for bulky precursors.", "network": "The steps were listed by rule: the loss of each ligand, the scissions of small fragments, chosen transfers of H and of ligands, and the ways to volatile products. A step outside that list may be faster. A metal complex or silane that any of our cycles doses is taken only in the pose in which it lands, even where a step makes it on the face. Some have a form that is lower by 0.2 to about 2 eV, so such a step can be far too slow. A larger ligand breaks down only by the one or two routes that a rough search with the learned potential PET-MAD found easiest, and takes H in one order. That choice matters: for one Ru precursor, adding other cycles' carbon fragments cut the growth 7 to 600 times, and the precursor's own deposition thousands of times.", "rates": "Harmonic transition-state theory, on the adsorbates' own modes less a saddle's lowest, with those under 50 cm⁻¹ raised to that, and ideal gases with their full entropy. There's no tunnelling, and equivalent paths count once. Diffusion and a molecule's landing in its adsorbed state are assumed to have no barrier. An atom joins or leaves a solid, with no barrier, as a bare adatom. On a flat face a lone one usually lies well above the solid, so the last ligand may leave more easily at a real step or island. A metal atom can also do so with one of the face's O, as at a kink, and in a further run with one halogen. Either can give etching, which may or may not be real. Where DFT's layers of a compound film's own elements, or of Al or Zn, gather into islands, atoms also pass straight between those and the solids, which can speed etching as well as growth, though a step's values are a lone adatom's. Other atoms first have to leave theirs.", "simulation": "Our own mean-field rate equations, with 15 sites a nm² and nothing fitted to measurements, ran from the clean face for up to 100 cycles. Residues can go on building up for thousands, so even a growth that isn't marked as still changing may later fall, or stop. By-products never return, one with a metal, Si or B but no C or H leaves no faster than its vapour pressure in that functional allows (where it isn't also a reactant, and the calculated solids and 100 Pa of O2 can make it up; RPBE's is often many powers of ten above the others', and can give false etching), and the face keeps its structure. In a cycle, residues stay on top and block the face, and a solid that their chemical potentials favour is only noted. The precursor was also run by itself, on the steps that all its cycles on this face share, and once more with its metal's carbides, nitrides, oxides and phosphides free to grow and one atomic layer of the film within reach. Any carbon of its own can also become graphite, with no barrier, in a third such run, and in no other. In those three its own O, and its N except on a nitride, are crowded as its other fragments are. No other solid has a surface of its own, so the model can miss the growth of an oxide that ends a real window. The cycles ended sooner only where they repeated exactly, or were very slow to integrate. Any others are marked as still changing if their deposit varied by over 5% plus 0.005 atoms a nm² in the last 30, unless they swing. A swing's mean can depend on the time steps. The metal and each calculated compound of the film's two elements can grow, with no barrier to nucleation or to mixing, though a bare metal atom reaches a compound only through its pure solid, and one atomic layer of the earlier film can react in each cycle, or in the whole of a reactant's run by itself. Many windows rest on that depth. Si or B that nothing takes up stays adsorbed, so its dose limits itself by assumption. Bare foreign adatoms that are under 1e-20 a site name no solid, unless the face also holds islands of them, or bare carbon chains.", "crowding": "A fragment's binding weakens as in DFT's layers of it, or of one with the same two or more atoms other than H, and steeply beyond the densest, which a small cell can make too sharp for a large ligand. Any other, and NH3, is raised by the layer's spreading pressure times its van der Waals footprint, and if it's volatile by at most its binding. Any attraction in DFT's layers is left out, unless single atoms gather into islands. A gas with a calculated vapour pressure counts as volatile above 1e-4 Pa, a sharp switch that can itself start or stop the growth. Only this cycle's own layers lend their curves, so another cycle on this face may crowd the same fragment differently. A molecule that may lie on top of the layer takes almost no room, so one that evaporates slowly can pile up past a layer. A metal complex's saddle is raised as its reactants are, and any other by the mean of its two sides. There are no hydrogen bonds between unlike species, so NH3 and H2O are hindered too much. In 5678 of our rev-vdW-DF2 calculations of a fragment or a saddle in a layer of another, made after this rule was chosen, the mean rise was 0.52 eV, and 0.80 eV by this rule, whose mean error was 0.50 eV (77% of the rises' mean size). 40% of those layers were of O, CO, Cl or F, and 75% on pure metals. A full layer can jam, since a step's products need their whole size in it, which can give a false lack of growth. Growth can be very sensitive to those sizes: making one residue 7% smaller cut one cycle's a hundredfold, and giving fragments that differ only in H their own sizes, in place of one, moved some onsets by over 200 K, in several functionals alike. The model also assumes that H crowds only H, that bare metal atoms crowd only each other, that a co-reactant's own O, N, halogen, Si, B, Al or Zn species crowd only each other (but for O beside a halide or oxide precursor), and that all the rest crowd each other. In DFT's layers those groups do crowd each other. The assumption stands in for a real layer's defects and for reactions on top of it, so the groups' amounts can add up to more than a real face holds. One further run has a single group. Where a layer was calculated in two cells, and its lone fragment binds more strongly in the wider one than in the narrower, that gain is left out, as is any smaller repulsion."}, "checks_against_measurements": ["This model missed our pass mark against published processes (70% of each outcome right, and temperatures within 50 K, better than guessing their median and 75% in order). So did an earlier version, whose cases guided its changes. It ran at its own doses, on flat faces, and is fitted to no case, but wasn't built blind to any. Growth counted, self-limited or not, at any temperature that the paper tried, unless one foreign solid stayed favoured. The figures are rev-vdW-DF2's. Its new cases are too few for a pass. Of 6 processes that grew the metal, it grew it in 3, but all of those are just old cases with one more dose. In 6 that grew an oxide or a nitride, it grew no metal, but nothing else either. For 7 precursors, its temperatures of decomposition were a mean 219 K from the published ones (42% of the absolute temperature; +162 K with its sign), or 120 K (23%; +40 K) if their carbon can become graphite, against 85 K for guessing their median. Many of the published ones are only upper bounds, and one is disputed. On the old cases, which are no test of the changes, it grew the metal in 19 of the 24 that did (RPBE in 4, and rev-vdW-DF2 in 2 if every adsorbate crowds every other), and wrongly in 3 of the 11 that didn't. It was off by 78 K (16%; +58 K) in 18 lowest reported temperatures of growth, against 47 K for guessing, and by 267 K (50%; +255 K) in 8 of decomposition, or 126 K (24%; +37 K) with graphite, against 86 K. Temperatures outside 50 to 650 °C count as those ends, and without graphite 9 of the 15 precursors didn't decompose below 650 °C. Most of the processes that grew the metal burn the ligands of Ru, Rh or Ir, and none confirms the model's growth from a chloride, or of a silicide or an aluminide.", "The model also missed our pass mark on published processes for Co, Cu, Ni, Pt, W and four nitrides, with no silicide or aluminide among them. They were listed beforehand, but the model was then changed after runs on closely related cycles, and a few weren't calculated. In rev-vdW-DF2 it grew the metal in 13 of 15 that did (7 if every adsorbate crowds every other, and 4 in RPBE), though two of those were only a Cu precursor's own decomposition. The count stayed at 13 until more of nitrogen's steps were added, which made it 14, but that came after these results had been seen, so the gain is no test. It grew the metal in just 2 of 12 more that had been set aside as poorer tests. It grew a conducting nitride in 2 of 10 that did, and only from 450 °C. Of 28 that gave an oxide, another nitride or nothing, it wrongly grew the conductor in 11 (4 with that crowding), and nothing in 14. With O₂ or O₃ as the only co-reactant, all 12 processes of Co, Cu, Ni and W really gave oxides, but it gave the metal in 7. It was off by a mean 122 K (23% of the absolute temperature; +89 K with its sign) in 11 lowest reported temperatures of growth, most of all on the nitrides, against 79 K for guessing their median. In 11 temperatures of decomposition, many only bounds and none on Cu or Ni, it was off by 264 K (51%; +264 K), or 135 K (26%; +84 K) with graphite, against 66 K. Those figures count as 650 °C the 2 that didn't grow below that, and the 7 that didn't decompose (1 with graphite).", "Against the tabulated enthalpies of 26 whole reactions of 12 precursors (halides, carbonyls and RuO₄), for each molecule of precursor, the mean absolute error was 1.57 eV (47% of the mean size) in rev-vdW-DF2, 1.59 (47%) in r²SCAN+rVV10, 1.94 (57%) in optB88-vdW and 1.76 (52%) in RPBE. Every one was too far uphill in every method, so the methods' spread doesn't show this error. VASP repeated three of them in all but RPBE, and was a further 0.05 to 0.36 eV uphill (2% to 13% of the error). In rev-vdW-DF2, 93 differences between them of over 0.3 eV (5.1 on average) were 15% off, and 95% had the right sign. So rev-vdW-DF2 missed our pass mark (0.5 eV and 15%). For 3 that burn two precursors' ligands, the mean absolute error was 5.53 eV (8.9% of the mean size) in rev-vdW-DF2, 4.46 (7.1%) in r²SCAN+rVV10, 5.67 (9.1%) in optB88-vdW and 4.88 (7.8%) in RPBE. So rev-vdW-DF2 missed our pass mark (the same).", "Against 15 barriers of small molecules on Ru, Rh, Ir and NiAl, derived from measurements (three are those of functionals that match molecular beams, one of them RPBE), the mean absolute error was 0.41 eV (46% of the mean size) in rev-vdW-DF2, 0.50 (55%) in r²SCAN+rVV10, 0.35 (39%) in optB88-vdW and 0.16 (18%) in RPBE. On average rev-vdW-DF2 put the 7 from the gas 0.56 eV (77%) too low, the 5 splittings on the surface 0.29 eV (31%) too low and the 3 recombinations 0.28 eV (22%) too high. In rev-vdW-DF2, 29 differences between them of over 0.2 eV (0.87 on average) were 58% off, and 86% had the right sign. So rev-vdW-DF2 missed our pass mark (0.2 eV and 25%, with differences under 50% off and 85% right in sign). RPBE met it. Trends between faces are barely tested. No measured case had a halogen, a precursor or a large ligand, or was on Mo or a silicide.", "Against 9 binding energies of H, O and small molecules on Ru, Rh and Ir, derived from measurements, the mean absolute error was 0.33 eV (29% of the mean size) in rev-vdW-DF2, 0.49 (43%) in r²SCAN+rVV10, 0.33 (29%) in optB88-vdW and 0.29 (25%) in RPBE. In rev-vdW-DF2, all of them were too strong. RPBE's error is mostly that of NH₃ and two alkanes, which it binds too weakly or not at all. In rev-vdW-DF2, 7 differences between them of over 0.2 eV (0.61 on average) were 25% off, and 100% had the right sign. So rev-vdW-DF2 missed our pass mark (0.2 eV and 25%, with differences under 50% off and 85% right in sign). Trends between faces are barely tested. No measured case had a halogen, a precursor or a large ligand, or was on Mo or a compound."], "this_network": {"fragments": 115, "steps": {"with a saddle": 165, "with no saddle on their lowest proposed path": 1, "with an estimated top": 5, "dropped, since a fragment of theirs falls apart by itself": 1}, "layers": 20}, "how_steps_are_given": "Each functional's list is the reaction energy and the barrier (electronic, in eV), and log10 of the rate constant per second at 200, 300 and 400 °C. All are for the bare face, and count from reactants that lie apart, so crowding changes them. A rate is the constant times each reactant's coverage, and a landing's is for one site at its dose's pressure. The bonds and the prefactor are rev-vdW-DF2's, and the prefactor goes with the electronic barrier at 300 °C. The lists of fastest steps rank only scissions, chosen transfers and desorption, and not additions or most other reverse steps, which may be faster.", "cycle": {"simulation": "rev-vdW-DF2's at 400 °C", "outcome": "no growth of ZrSi2, with solid Si3N4 favoured", "route": "A closed route for one unit of film, which doesn't run at any useful rate. It's pieced together from the commonest steps in any of that simulation's cycles, with a preference for taking up a co-reactant and for ordinary by-products.", "net": {"reaction": "Zr(N(CH3)2)3Cp(g) + 2 SiCl4(g) + 5 H2(g) → ZrSi2(s) + 3 CH3NCH2(g) + 5/2 C2H4(g) + 8 HCl(g)", "electronic energy, and free energy at 200, 300 and 400 °C with each gas at 1 bar, in eV": {"rev-vdW-DF2": [9.93, 5.36, 4.44, 3.53], "r²SCAN+rVV10": [10.81, 6.23, 5.31, 4.4], "optB88-vdW": [10.51, 5.93, 5.01, 4.1], "RPBE": [8.21, 3.63, 2.71, 1.81]}, "agreement": "The functionals agree on the sign at 300 °C, where they differ by up to 2.60 eV, or 60% of its mean size."}, "doses": [{"dose": "Zr(N(CH3)2)3Cp", "sum": "Zr(N(CH3)2)3Cp(g) → Zr(cyclo[CCHCHCHCH])* + 3 CH3NCH2(g) + 2 H2(g)", "steps": [{"step": "Zr(N(CH3)2)3Cp(g) → Zr(N(CH3)2)3(Cp)*", "rev-vdW-DF2": [-1.37, 0.0, 3.7, 3.6, 3.6], "r²SCAN+rVV10": [-1.52, 0.0, 3.7, 3.6, 3.6], "optB88-vdW": [-1.5, 0.0, 3.7, 3.6, 3.6], "RPBE": [0.45, 0.45, -9.8, -8.7, -7.9]}, {"step": "Zr(N(CH3)2)3(Cp)* → Zr(N(CH3)2)2(Cp)* + N(CH3)2*", "rev-vdW-DF2": [-2.08, 0.38, 8.2, 8.9, 9.4], "r²SCAN+rVV10": [-2.11, 0.39, 8.0, 8.8, 9.3], "optB88-vdW": [-1.91, 0.39, 8.0, 8.8, 9.3], "RPBE": [-0.93, 0.51, 6.8, 7.8, 8.4], "bonds_at_the_saddle": "Zr–N 3.18 Å", "log10_prefactor": 12.2}, {"step": "Zr(N(CH3)2)2(Cp)* → Zr(N(CH3)2)(Cp)* + N(CH3)2*", "rev-vdW-DF2": [-0.84, 0.3, 9.8, 10.4, 10.8], "r²SCAN+rVV10": [-0.92, 0.22, 10.7, 11.2, 11.5], "optB88-vdW": [-0.74, 0.32, 9.6, 10.2, 10.7], "RPBE": [-0.95, 0.0, 13.0, 13.1, 13.1], "bonds_at_the_saddle": "Zr–N 2.90 Å", "log10_prefactor": 13.1}, {"step": "Zr(N(CH3)2)(Cp)* → Zr(Cp)* + N(CH3)2*", "rev-vdW-DF2": [-0.73, 0.3, 9.8, 10.4, 10.8], "r²SCAN+rVV10": [-0.79, 0.28, 9.9, 10.5, 10.9], "optB88-vdW": [-0.68, 0.27, 10.1, 10.6, 11.0], "RPBE": [-0.91, 0.0, 13.0, 13.1, 13.1], "bonds_at_the_saddle": "Zr–N 2.88 Å", "log10_prefactor": 13.0}, {"step": "Zr(Cp)* → Zr(cyclo[CCHCHCHCH])* + H*", "rev-vdW-DF2": [0.34, 1.77, -5.3, -2.3, -0.1], "r²SCAN+rVV10": [0.32, 1.88, -6.6, -3.3, -1.0], "optB88-vdW": [0.43, 1.83, -6.0, -2.9, -0.6], "RPBE": [0.74, 2.05, -8.4, -4.8, -2.3], "bonds_at_the_saddle": "C–H 2.03 Å", "log10_prefactor": 13.2}, {"step": "N(CH3)2* → CH3NCH2* + H*", "times": "3", "rev-vdW-DF2": [0.3, 1.29, 1.1, 3.2, 4.7], "r²SCAN+rVV10": [0.22, 1.4, 0.0, 2.3, 3.9], "optB88-vdW": [0.32, 1.35, 0.4, 2.6, 4.2], "RPBE": [0.37, 1.42, -0.3, 2.0, 3.7], "bonds_at_the_saddle": "C–H 1.78 Å", "log10_prefactor": 14.5}, {"step": "CH3NCH2* → CH3NCH2(g)", "times": "3", "rev-vdW-DF2": [1.79, 1.79, 0.0, 3.1, 5.3], "r²SCAN+rVV10": [1.98, 1.98, -2.1, 1.5, 3.9], "optB88-vdW": [1.78, 1.78, 0.1, 3.3, 5.4], "RPBE": [0.82, 0.82, 10.3, 11.7, 12.6], "log10_prefactor": 18.9}, {"step": "2 H* → H2*", "times": "2", "rev-vdW-DF2": [0.97, 1.3, 0.1, 2.5, 4.1], "r²SCAN+rVV10": [1.15, 1.46, -1.6, 1.0, 2.9], "optB88-vdW": [0.96, 1.33, -0.2, 2.1, 3.8], "RPBE": [0.93, 1.29, 0.2, 2.5, 4.1], "bonds_at_the_saddle": "H–H 1.20 Å", "log10_prefactor": 13.8}, {"step": "H2* → H2(g)", "times": "2", "rev-vdW-DF2": [0.14, 0.14, 13.0, 13.1, 13.1], "r²SCAN+rVV10": [0.17, 0.17, 13.0, 13.1, 13.1], "optB88-vdW": [0.11, 0.11, 13.0, 13.1, 13.1], "RPBE": [-0.06, 0.0, 13.0, 13.1, 13.1], "log10_prefactor": 14.3}]}, {"dose": "SiCl4", "sum": "Zr(cyclo[CCHCHCHCH])* + 2 SiCl4(g) → ZrSi2(s) + CCC* + 2 H2(g) + 8 Cl* + 2 C*", "steps": [{"step": "SiCl4(g) → SiCl4*", "times": "2", "rev-vdW-DF2": [-0.36, 0.0, 4.8, 4.8, 4.7], "r²SCAN+rVV10": [-0.38, 0.0, 4.8, 4.8, 4.7], "optB88-vdW": [-0.47, 0.0, 4.8, 4.8, 4.7], "RPBE": [0.21, 0.21, -0.8, -0.1, 0.4]}, {"step": "Zr(cyclo[CCHCHCHCH])* → Zr* + cyclo[CCHCHCHCH]*", "rev-vdW-DF2": [0.97, 2.36, -11.2, -6.8, -3.8], "r²SCAN+rVV10": [1.06, 2.5, -12.7, -8.1, -4.8], "optB88-vdW": [0.95, 2.29, -10.5, -6.3, -3.3], "RPBE": [1.01, 2.18, -9.3, -5.3, -2.5], "bonds_at_the_saddle": "Zr–C 2.67 Å", "log10_prefactor": 13.9}, {"step": "SiCl4* → SiCl3* + Cl*", "times": "2", "note": "Its top is the highest of several saddles.", "rev-vdW-DF2": [-1.69, 0.3, 9.2, 9.7, 10.1], "r²SCAN+rVV10": [-1.77, 0.36, 8.5, 9.2, 9.6], "optB88-vdW": [-1.61, 0.33, 8.9, 9.5, 9.9], "RPBE": [-1.07, 0.73, 4.6, 5.9, 6.9], "bonds_at_the_saddle": "Si–Cl 2.12 Å", "log10_prefactor": 12.3}, {"step": "cyclo[CCHCHCHCH]* → cyclo[CCCHCHCH]* + H*", "rev-vdW-DF2": [-0.29, 0.83, 6.5, 7.7, 8.6], "r²SCAN+rVV10": [-0.38, 0.84, 6.4, 7.7, 8.5], "optB88-vdW": [-0.27, 0.92, 5.5, 6.9, 7.9], "RPBE": [-0.27, 0.87, 6.1, 7.4, 8.3], "bonds_at_the_saddle": "C–H 1.52 Å", "log10_prefactor": 15.0}, {"step": "cyclo[CCCHCHCH]* → CCHCHCHC*", "rev-vdW-DF2": [0.86, 1.14, 1.3, 3.4, 4.8], "r²SCAN+rVV10": [0.83, 1.23, 0.3, 2.5, 4.1], "optB88-vdW": [0.78, 1.07, 2.0, 3.9, 5.3], "RPBE": [0.76, 1.13, 1.4, 3.4, 4.9], "bonds_at_the_saddle": "C–C 2.31 Å", "log10_prefactor": 13.4}, {"step": "CCHCHCHC* → CHCHCHC* + C*", "rev-vdW-DF2": [-0.61, 0.88, 3.6, 5.2, 6.3], "r²SCAN+rVV10": [-0.61, 0.93, 3.0, 4.6, 5.8], "optB88-vdW": [-0.53, 0.89, 3.5, 5.1, 6.2], "RPBE": [-0.19, 0.98, 2.5, 4.2, 5.5], "bonds_at_the_saddle": "C–C 2.18 Å", "log10_prefactor": 12.9}, {"step": "SiCl3* → SiCl2* + Cl*", "times": "2", "rev-vdW-DF2": [-0.67, 0.3, 9.2, 9.7, 10.1], "r²SCAN+rVV10": [-0.72, 0.5, 7.1, 8.0, 8.6], "optB88-vdW": [-0.58, 0.37, 8.4, 9.1, 9.6], "RPBE": [-0.63, 0.5, 7.1, 8.0, 8.6], "bonds_at_the_saddle": "Cl–Si 2.75 Å", "log10_prefactor": 12.4}, {"step": "CHCHCHC* → CHCHC* + CH*", "rev-vdW-DF2": [-0.64, 1.27, 0.2, 2.5, 4.1], "r²SCAN+rVV10": [-0.81, 1.3, -0.1, 2.3, 3.9], "optB88-vdW": [-0.67, 1.23, 0.6, 2.8, 4.4], "RPBE": [-0.7, 1.26, 0.4, 2.6, 4.2], "bonds_at_the_saddle": "C–C 2.25 Å", "log10_prefactor": 13.6}, {"step": "SiCl2* → SiCl* + Cl*", "times": "2", "rev-vdW-DF2": [-0.87, 0.21, 10.0, 10.4, 10.7], "r²SCAN+rVV10": [-0.89, 0.34, 8.7, 9.3, 9.8], "optB88-vdW": [-0.77, 0.26, 9.5, 10.0, 10.3], "RPBE": [-0.78, 0.3, 9.1, 9.6, 10.0], "bonds_at_the_saddle": "Si–Cl 2.30 Å", "log10_prefactor": 12.3}, {"step": "CHCHC* → CHCC* + H*", "rev-vdW-DF2": [0.22, 1.46, -0.6, 1.8, 3.6], "r²SCAN+rVV10": [0.15, 1.52, -1.3, 1.2, 3.1], "optB88-vdW": [0.23, 1.52, -1.3, 1.3, 3.1], "RPBE": [0.3, 1.57, -1.9, 0.8, 2.7], "bonds_at_the_saddle": "C–H 1.38 Å", "log10_prefactor": 14.6}, {"step": "CHCC* → CCC* + H*", "rev-vdW-DF2": [0.41, 1.41, -0.7, 1.7, 3.4], "r²SCAN+rVV10": [0.39, 1.49, -1.5, 1.1, 2.9], "optB88-vdW": [0.4, 1.45, -1.1, 1.4, 3.2], "RPBE": [0.48, 1.47, -1.3, 1.2, 3.0], "bonds_at_the_saddle": "C–H 1.51 Å", "log10_prefactor": 14.1}, {"step": "SiCl* → Cl* + Si*", "times": "2", "rev-vdW-DF2": [-0.39, 0.64, 5.8, 7.0, 7.8], "r²SCAN+rVV10": [-0.43, 0.83, 3.8, 5.3, 6.4], "optB88-vdW": [-0.43, 0.59, 6.3, 7.4, 8.2], "RPBE": [-0.15, 0.93, 2.7, 4.4, 5.6], "bonds_at_the_saddle": "Si–Cl 2.58 Å", "log10_prefactor": 12.6}, {"step": "CH* → C* + H*", "rev-vdW-DF2": [0.1, 1.62, -3.0, -0.1, 1.9], "r²SCAN+rVV10": [0.07, 1.73, -4.1, -1.1, 1.0], "optB88-vdW": [0.06, 1.6, -2.8, 0.0, 2.0], "RPBE": [0.19, 1.65, -3.4, -0.5, 1.6], "bonds_at_the_saddle": "C–H 1.68 Å", "log10_prefactor": 14.1}, {"step": "2 H* → H2*", "times": "2", "values": "as above"}, {"step": "H2* → H2(g)", "times": "2", "values": "as above"}, {"step": "Zr* → Zr(s)", "reaction_energy_eV": {"rev-vdW-DF2": 0.42, "r²SCAN+rVV10": 0.54, "optB88-vdW": 0.37, "RPBE": 0.44}}, {"step": "1/2 Zr(s) + Si* → 1/2 ZrSi2(s)", "times": "2", "reaction_energy_eV": {"rev-vdW-DF2": -0.78, "r²SCAN+rVV10": -0.8, "optB88-vdW": -0.73, "RPBE": -0.72}}]}, {"dose": "H2", "sum": "CCC* + 9 H2(g) + 8 Cl* + 2 C* → 5/2 C2H4(g) + 8 HCl(g)", "steps": [{"step": "CCC* → C2* + C*", "rev-vdW-DF2": [-0.04, 1.38, -1.0, 1.5, 3.3], "r²SCAN+rVV10": [-0.2, 1.51, -2.3, 0.4, 2.3], "optB88-vdW": [-0.09, 1.35, -0.6, 1.8, 3.5], "RPBE": [0.04, 1.48, -2.0, 0.7, 2.6], "bonds_at_the_saddle": "C–C 1.91 Å", "log10_prefactor": 13.7}, {"step": "H2(g) → H2*", "times": "9", "rev-vdW-DF2": [-0.14, 0.0, 4.8, 4.7, 4.7], "r²SCAN+rVV10": [-0.17, 0.0, 5.1, 5.0, 4.9], "optB88-vdW": [-0.11, 0.0, 4.4, 4.4, 4.5], "RPBE": [0.06, 0.06, 2.6, 2.9, 3.2]}, {"step": "H2* → 2 H*", "times": "9", "rev-vdW-DF2": [-0.97, 0.32, 10.5, 10.9, 11.2], "r²SCAN+rVV10": [-1.15, 0.31, 10.7, 11.1, 11.3], "optB88-vdW": [-0.96, 0.37, 10.1, 10.5, 10.9], "RPBE": [-0.93, 0.36, 10.1, 10.6, 10.9], "bonds_at_the_saddle": "H–H 1.20 Å", "log10_prefactor": 13.8}, {"step": "C2* + H* → CHC*", "rev-vdW-DF2": [0.05, 1.29, -0.3, 2.0, 3.6], "r²SCAN+rVV10": [0.19, 1.46, -2.1, 0.6, 2.4], "optB88-vdW": [0.07, 1.34, -0.8, 1.6, 3.3], "RPBE": [-0.05, 1.27, -0.1, 2.2, 3.8], "bonds_at_the_saddle": "C–H 1.63 Å", "log10_prefactor": 13.4}, {"step": "CHC* + H* → C2H2*", "rev-vdW-DF2": [-0.2, 0.66, 6.2, 7.4, 8.2], "r²SCAN+rVV10": [-0.22, 0.8, 4.8, 6.2, 7.2], "optB88-vdW": [-0.19, 0.73, 5.4, 6.7, 7.7], "RPBE": [-0.35, 0.64, 6.4, 7.5, 8.3], "bonds_at_the_saddle": "C–H 1.53 Å", "log10_prefactor": 13.2}, {"step": "C2H2* + H* → CH2CH*", "rev-vdW-DF2": [-0.07, 0.8, 5.0, 6.4, 7.4], "r²SCAN+rVV10": [0.02, 0.98, 3.1, 4.9, 6.1], "optB88-vdW": [-0.11, 0.84, 4.6, 6.1, 7.1], "RPBE": [-0.15, 0.86, 4.4, 5.9, 7.0], "bonds_at_the_saddle": "C–H 1.58 Å", "log10_prefactor": 13.5}, {"step": "CH2CH* → CH2* + CH*", "rev-vdW-DF2": [-0.15, 0.94, 3.8, 5.4, 6.5], "r²SCAN+rVV10": [-0.27, 1.0, 3.0, 4.8, 6.0], "optB88-vdW": [-0.13, 0.96, 3.5, 5.2, 6.3], "RPBE": [-0.1, 1.06, 2.4, 4.3, 5.6], "bonds_at_the_saddle": "C–C 2.12 Å", "log10_prefactor": 13.6}, {"step": "Cl* + H* → HCl*", "times": "8", "rev-vdW-DF2": [2.0, 2.05, -7.4, -3.5, -0.8], "r²SCAN+rVV10": [2.19, 2.24, -9.5, -5.3, -2.3], "optB88-vdW": [1.99, 2.03, -7.3, -3.4, -0.7], "RPBE": [1.85, 1.85, -5.8, -2.2, 0.3], "bonds_at_the_saddle": "Cl–H 1.30 Å", "log10_prefactor": 14.5}, {"step": "HCl* → HCl(g)", "times": "8", "rev-vdW-DF2": [0.23, 0.23, 12.6, 12.9, 13.1], "r²SCAN+rVV10": [0.24, 0.24, 12.5, 12.8, 13.0], "optB88-vdW": [0.25, 0.25, 12.5, 12.8, 13.0], "RPBE": [-0.18, 0.0, 13.0, 13.1, 13.1], "log10_prefactor": 15.0}, {"step": "C* + H* → CH*", "times": "3", "rev-vdW-DF2": [-0.1, 1.52, -2.8, 0.0, 2.0], "r²SCAN+rVV10": [-0.07, 1.66, -4.2, -1.2, 1.0], "optB88-vdW": [-0.06, 1.54, -3.0, -0.1, 1.8], "RPBE": [-0.19, 1.47, -2.2, 0.5, 2.4], "bonds_at_the_saddle": "C–H 1.68 Å", "log10_prefactor": 13.4}, {"step": "CH* + H* → CH2*", "times": "4", "rev-vdW-DF2": [0.38, 1.14, 1.2, 3.3, 4.8], "r²SCAN+rVV10": [0.44, 1.33, -0.8, 1.6, 3.4], "optB88-vdW": [0.32, 1.15, 1.1, 3.2, 4.7], "RPBE": [0.29, 1.17, 0.9, 3.0, 4.5], "bonds_at_the_saddle": "C–H 1.63 Å", "log10_prefactor": 13.3}, {"step": "2 CH2* → C2H4*", "times": "5/2", "rev-vdW-DF2": [0.09, 0.79, 3.7, 5.2, 6.3], "r²SCAN+rVV10": [0.14, 0.91, 2.4, 4.1, 5.3], "optB88-vdW": [0.16, 0.86, 2.9, 4.5, 5.7], "RPBE": [0.08, 0.9, 2.5, 4.2, 5.4], "bonds_at_the_saddle": "C–C 2.06 Å", "log10_prefactor": 12.1}, {"step": "C2H4* → C2H4(g)", "times": "5/2", "rev-vdW-DF2": [1.25, 1.25, 4.0, 6.3, 7.8], "r²SCAN+rVV10": [1.45, 1.45, 1.9, 4.5, 6.3], "optB88-vdW": [1.18, 1.18, 4.9, 7.0, 8.4], "RPBE": [0.53, 0.53, 11.8, 12.7, 13.1], "log10_prefactor": 17.3}]}]}, "competing_reactions": {"fastest_steps_of_each_reactant_and_ligand": {"Zr(N(CH3)2)3(Cp)*": [{"step": "Zr(N(CH3)2)3(Cp)* → Zr(N(CH3)2)3Cp(g)", "rev-vdW-DF2": [1.37, 1.37, 7.1, 9.4, 11.0], "r²SCAN+rVV10": [1.52, 1.52, 5.5, 8.1, 9.9], "optB88-vdW": [1.5, 1.5, 5.7, 8.3, 10.1], "RPBE": [-0.45, 0.0, 13.0, 13.1, 13.1], "log10_prefactor": 21.4}, {"step": "Zr(N(CH3)2)3(Cp)* → Zr(N(CH3)2)2(Cp)* + N(CH3)2*", "values": "as above"}, {"step": "Zr(N(CH3)2)3(Cp)* → Zr(cyclo[CCHCHCHCH])(N(CH3)2)3* + H*", "rev-vdW-DF2": [-1.14, 0.52, 6.6, 7.4, 7.9], "r²SCAN+rVV10": [-1.29, 0.52, 6.6, 7.3, 7.9], "optB88-vdW": [-1.01, 0.64, 5.3, 6.3, 7.0], "RPBE": [-0.36, 1.09, 0.6, 2.4, 3.6], "bonds_at_the_saddle": "C–H 1.48 Å", "log10_prefactor": 11.9}], "SiCl4*": [{"step": "SiCl4* → SiCl4(g)", "rev-vdW-DF2": [0.36, 0.36, 12.4, 12.9, 13.1], "r²SCAN+rVV10": [0.38, 0.38, 12.3, 12.8, 13.1], "optB88-vdW": [0.47, 0.47, 11.2, 11.9, 12.4], "RPBE": [-0.21, 0.0, 13.0, 13.1, 13.1], "log10_prefactor": 16.1}, {"step": "SiCl4* → SiCl3* + Cl*", "values": "as above"}], "H2*": [{"step": "H2* → H2(g)", "values": "as above"}, {"step": "H2* → 2 H*", "values": "as above"}], "N(CH3)2*": [{"step": "N(CH3)2* → CH3NCH2* + H*", "values": "as above"}], "(Cp)*": [{"step": "(Cp)* → cyclo[CCHCHCHCH]* + H*", "rev-vdW-DF2": [-0.56, 1.07, 3.6, 5.3, 6.5], "r²SCAN+rVV10": [-0.57, 1.17, 2.5, 4.4, 5.7], "optB88-vdW": [-0.52, 1.09, 3.3, 5.1, 6.3], "RPBE": [-0.41, 0.96, 4.7, 6.2, 7.3], "bonds_at_the_saddle": "C–H 1.67 Å", "log10_prefactor": 14.7}]}, "the_precursor_alone": {"about": "One dose and purge of the precursor on the clean face at 400 °C, in rev-vdW-DF2's simulation.", "gases_given_off_less_taken_up_per_nm2": {"H2(g)": 3.0, "Zr(N(CH3)2)3Cp(g)": -0.36, "CH3NCH2(g)": 0.15, "HCN(g)": 0.0089}, "left_on_each_nm2": {"Si*": 5.0, "C*": 1.4, "N*": 0.92, "Zr(cyclo[CCHCHCHCH])*": 0.32, "CCC*": 0.16}, "one_of_its_routes": "Zr(N(CH3)2)3Cp(g) → Zr(cyclo[CCHCHCHCH])* + 3 CH3NCH2(g) + 2 H2(g)", "steps": [{"step": "Zr(N(CH3)2)3Cp(g) → Zr(N(CH3)2)3(Cp)*", "values": "as above"}, {"step": "Zr(N(CH3)2)3(Cp)* → Zr(N(CH3)2)2(Cp)* + N(CH3)2*", "values": "as above"}, {"step": "Zr(N(CH3)2)2(Cp)* → Zr(N(CH3)2)(Cp)* + N(CH3)2*", "values": "as above"}, {"step": "Zr(N(CH3)2)(Cp)* → Zr(Cp)* + N(CH3)2*", "values": "as above"}, {"step": "Zr(Cp)* → Zr(cyclo[CCHCHCHCH])* + H*", "values": "as above"}, {"step": "N(CH3)2* → CH3NCH2* + H*", "times": "3", "values": "as above"}, {"step": "CH3NCH2* → CH3NCH2(g)", "times": "3", "values": "as above"}, {"step": "2 H* → H2*", "times": "2", "values": "as above"}, {"step": "H2* → H2(g)", "times": "2", "values": "as above"}]}, "by_thermodynamics": {"about": "Each reactant's most favourable overall reaction by itself or with the film, whatever its rate, among the calculated solids and this network's gases, by rev-vdW-DF2's free energy at 300 °C.", "Zr(N(CH3)2)3Cp": {"reaction": "9 ZrSi2(s) + Zr(N(CH3)2)3Cp(g) → 7 ZrSi(s) + 11 SiC(s) + 3 ZrN(s) + 23/2 H2(g)", "electronic energy, and free energy at 200, 300 and 400 °C with each gas at 1 bar, in eV": {"rev-vdW-DF2": [-8.22, -15.51, -16.51, -17.52], "r²SCAN+rVV10": [-9.4, -16.69, -17.68, -18.7], "optB88-vdW": [-9.44, -16.73, -17.73, -18.74], "RPBE": [-3.82, -11.11, -12.1, -13.12]}, "agreement": "The functionals agree on the sign at 300 °C, where they differ by up to 5.63 eV, or 35% of its mean size."}, "SiCl4": {"reaction": "ZrSi2(s) + SiCl4(g) → 3 Si(s) + ZrCl4(g)", "electronic energy, and free energy at 200, 300 and 400 °C with each gas at 1 bar, in eV": {"rev-vdW-DF2": [-0.61, -0.74, -0.77, -0.8], "r²SCAN+rVV10": [-0.61, -0.74, -0.77, -0.8], "optB88-vdW": [-0.98, -1.11, -1.14, -1.17], "RPBE": [-0.86, -0.99, -1.02, -1.05]}, "agreement": "The functionals agree on the sign at 300 °C, where they differ by up to 0.37 eV, or 40% of its mean size."}, "H2": "none"}, "decomposition_in_the_gas": {"method": "Single points in Gaussian bases in our DFT code, on PBE0-D3(BJ) structures, for the single steps that a search with the learned potential OrbMol-v2 found likeliest. Saddles have transition-state theory's rates, and bonds that break without one a ceiling, from rejoining at every collision. The rates are for 10 Pa of the vapour in 100 Pa of N2, and are forward ones alone, so less is lost where the products rejoin. Surfaces, chains and routes of several steps aren't counted, and can be far faster. Against 5 measured rates of silanes' and aluminium alkyls' eliminations at high pressure, the rates were off by a mean factor of 18.1 in ωB97M-V, 19.8 in PBE0-D3(BJ) and 86.0 in r²SCAN-D4. As free-energy barriers, in ωB97M-V, 8 differences between them of over 0.2 eV (0.68 on average) were 29% off, and 100% had the right sign. So ωB97M-V missed our pass mark (tenfold, with differences under 50% off and 85% right in sign). No transition metal's rate was checked, nor the slowing at low pressure. These rates aren't in the simulation.", "Zr(N(CH3)2)3Cp": {"fastest_at_400_°C": "Zr(N(CH3)2)3Cp → Zr(CH3NCH2)(N(CH3)2)Cp + HN(CH3)2", "log10 of the calculated channels' forward rate per second at 200, 300 and 400 °C": {"ωB97M-V": [-3.5, 0.3, 2.1], "PBE0-D3(BJ)": [-3.2, 0.6, 3.2], "r²SCAN-D4": [-3.8, 0.2, 3.0], "ωB97M(2)": [-3.7, 0.2, 2.3]}}, "SiCl4": {"fastest_at_400_°C": "SiCl4 → SiCl3 + Cl", "log10 of a ceiling on the calculated channels' forward rate per second at 200, 300 and 400 °C": {"ωB97M-V": [-33.7, -25.2, -19.3], "PBE0-D3(BJ)": [-31.8, -23.6, -18.0], "r²SCAN-D4": [-31.6, -23.5, -17.9], "ωB97M(2)": [-33.3, -24.9, -19.1], "CCSD(T)": [-32.7, -24.4, -18.6]}}, "H2": {"fastest_at_400_°C": "H2 → 2 H", "log10 of a ceiling on the calculated channels' forward rate per second at 200, 300 and 400 °C": {"ωB97M-V": [-39.8, -31.6, -25.8], "PBE0-D3(BJ)": [-38.0, -30.1, -24.5], "r²SCAN-D4": [-39.4, -31.3, -25.6], "ωB97M(2)": [-39.8, -31.6, -25.8], "CCSD(T)": [-40.2, -31.9, -26.1]}}}}, "simulated_growth": {"about": "Simulated every 25 °C. Growth is the metal's atoms a nm² in the last cycle, and counts from 0.15. It's unlimited, as in chemical vapour deposition, if it's over 30 or if a dose of the precursor by itself still deposits over a quarter as much after 200 to 1,900 s of it, on the shared steps, which lack any traps or routes that this cycle's add. That deposit may then still be changing, by tenfold or more. What one reactant deposits otherwise is named at about that share, and etching is a net loss of the metal. Such rates assume an endless supply of gas. Self-limited growth needn't be saturated, since the cycle may clear the residues that stop a reactant by itself. A window is where growth is self-limited, the metal's share of the deposit is within 9 at.% of the film's, the precursor doesn't go on depositing with its residues, and no foreign solid is named. One is named only if it's favoured at the end of every dose (in unlimited growth, of the precursor's), among the elements and the incomplete set of compounds, nearly all binary, that were calculated. The face also has to hold over one atom a nm² of each of its foreign elements, even if only in whole ligands, so a solid may be favoured within a window too. Of several, the one that gains most for each of its atoms is named, though another may be more stable. All four functionals put every checked deposition from a halide, a carbonyl or RuO4 too far uphill, by about half of its enthalpy's mean size, so a lack of growth, or etching, may be false even where they agree.", "doubt": "The precursor's carbon has no sink in the model's main runs, so any that stays shuts the face, and limits the growth by assumption. A lack of deposition by the precursor alone, or a window's upper end, is therefore no sign that it's stable. In the other limit, if its carbon can also become graphite with no barrier, which may be too easy, the precursor alone still stops up to 650 °C in rev-vdW-DF2. Other residues, or fragments that don't reach bare C, can still shut the face, so that is no sign of stability either.", "rev-vdW-DF2": {"outcomes": {"50 to 125 °C": "no growth of ZrSi2, with solid ZrN favoured", "150 °C": "no growth of ZrSi2, with solid C favoured", "175 to 300 °C": "no growth of ZrSi2, with solid ZrN favoured", "325 to 500 °C": "no growth of ZrSi2, with solid Si3N4 favoured", "525 to 650 °C": "no growth of ZrSi2, with solid SiC favoured"}, "°C": [100, 150, 200, 250, 300, 350, 400], "Zr in a cycle": [0, 0, 0, 0, 0, 0, 0], "Si in a cycle": [0, 0.0062, 0.0093, 0, -0.0053, 0, 0.0055], "Zr from the precursor alone, with no sink for its carbon": [0, 0, 0, 0, 0, 0, 0], "Zr from the precursor alone, if its residues can form solids, and its carbon graphite, with no barrier": [0, 0, 0, 0, 0, 0, 0], "still_changing_in_the_last_cycle": "200 to 225 and 325 °C", "C left in broken ligands by its first dose": [4.0, 7.3, 6.1, 3.3, 3.4, 3.2, 3.5], "at_400_°C_where_the_cycles_give_no_growth": {"left_on_each_nm2": {"Si*": 6.6, "N*": 3.0, "Zr(cyclo[CCHCHCHCH])*": 1.4, "Zr(Cp)*": 0.23}}}, "r²SCAN+rVV10": {"outcomes": {"50 to 625 °C": "no growth of ZrSi2, with solid Si3N4 favoured", "650 °C": "no growth of ZrSi2, with solid SiC favoured"}, "°C": [100, 150, 200, 250, 300, 350, 400], "Zr in a cycle": [0, 0, 0, 0, 0, 0, -0.006], "Si in a cycle": [0, 0, 0, 0.0065, 0.0087, 0.0061, 0.019], "Zr from the precursor alone, with no sink for its carbon": [0, 0, 0, 0, 0, 0, 0], "Zr from the precursor alone, if its residues can form solids, and its carbon graphite, with no barrier": [0, 0, 0, 0, 0, 0, 0], "still_changing_in_the_last_cycle": "450 and 525 °C", "C left in broken ligands by its first dose": [3.7, 8.0, 8.7, 7.5, 5.0, 2.7, 3.3], "at_400_°C_where_the_cycles_give_no_growth": {"left_on_each_nm2": {"Si*": 6.3, "N*": 2.3, "Zr(Cp)*": 1.1, "Zr(cyclo[CCHCHCHCH])*": 0.59}}}, "optB88-vdW": {"outcomes": {"50 to 200 °C": "no growth of ZrSi2, with solid ZrN favoured", "225 to 250 °C": "no growth of ZrSi2, with solid SiC favoured", "275 °C": "no growth of ZrSi2, with solid ZrN favoured", "300 to 400 °C": "no growth of ZrSi2, with solid Si3N4 favoured", "425 to 475 °C": "no growth of ZrSi2, with solid ZrN favoured", "500 to 650 °C": "no growth of ZrSi2, with solid SiC favoured"}, "°C": [100, 150, 200, 250, 300, 350, 400], "Zr in a cycle": [0, 0, 0, 0, 0, 0, 0], "Si in a cycle": [0, 0, 0.009, 0, -0.007, 0, 0], "Zr from the precursor alone, with no sink for its carbon": [0, 0, 0, 0, 0, 0, 0], "Zr from the precursor alone, if its residues can form solids, and its carbon graphite, with no barrier": [0, 0, 0, 0, 0, 0, 0.0054], "still_changing_in_the_last_cycle": "225 and 300 °C", "C left in broken ligands by its first dose": [4.9, 8.3, 7.7, 4.9, 2.7, 3.5, 4.1], "at_400_°C_where_the_cycles_give_no_growth": {"left_on_each_nm2": {"Si*": 6.6, "N*": 1.3, "Zr(Cp)*": 0.98, "Zr(cyclo[CCHCHCHCH])*": 0.81}, "most_limiting_step": "Zr(cyclo[CCHCHCHCH])* → Zr* + cyclo[CCHCHCHCH]*, in the dose and purge of SiCl4. Its barrier on the bare face is 2.29 eV. Made ten times faster both ways, it raises the growth a few cycles later from 0.00096 to 0.033, the most of 42 tried that pile up no residue. Over the last 20 of 200 more cycles the mean growth is 0.031 with that haste, and 0.00097 without. It makes a bare adatom, which real growth may not need."}}, "RPBE": {"outcomes": {"50 to 650 °C": "no growth of ZrSi2"}, "°C": [100, 150, 200, 250, 300, 350, 400], "Zr in a cycle": [0, 0, 0, 0, 0, 0, 0], "Si in a cycle": [0, 0, 0, 0, 0, 0, 0], "Zr from the precursor alone, with no sink for its carbon": [0, 0, 0, 0, 0, 0, 0], "Zr from the precursor alone, if its residues can form solids, and its carbon graphite, with no barrier": [0, 0, 0, 0, 0, 0, 0], "C left in broken ligands by its first dose": [0, 0, 0, 0, 0, 0, 0], "at_400_°C_where_the_cycles_give_no_growth": {"left_on_each_nm2": {"Si*": 6.6}}}, "rev-vdW-DF2, if every adsorbate crowds every other": {"50 to 150 °C": "no growth of ZrSi2, with solid ZrN favoured", "175 °C": "no growth of ZrSi2, with solid SiC favoured", "200 °C": "no growth of ZrSi2, with solid ZrN favoured", "225 to 375 °C": "no growth of ZrSi2, with solid SiC favoured", "400 to 650 °C": "no growth of ZrSi2"}, "rev-vdW-DF2, if a metal atom can join or leave the film with one halogen, as at a kink": {"50 to 125 °C": "no growth of ZrSi2, with solid ZrN favoured", "150 °C": "no growth of ZrSi2, with solid C favoured", "175 to 225 °C": "no growth of ZrSi2, with solid ZrN favoured", "250 to 500 °C": "no growth of ZrSi2, with solid Si3N4 favoured", "525 to 650 °C": "no growth of ZrSi2, with solid SiC favoured"}}, "one_simulated_cycle": {"about": "Cycle 100 of rev-vdW-DF2's simulation at 400 °C, on each nm². Only the largest amounts are given.", "doses": [{"dose": "Zr(N(CH3)2)3Cp", "gases_given_off_less_taken_up": {"H2(g)": 0.093, "CH3NCH2(g)": 0.02, "Zr(N(CH3)2)3Cp(g)": -0.0068}, "left_after_its_purge": {"Si*": 6.6, "N*": 3.0, "Zr(cyclo[CCHCHCHCH])*": 1.5, "Zr(Cp)*": 0.084}, "change_in_solids": {}}, {"dose": "SiCl4", "gases_given_off_less_taken_up": {"H2(g)": 0.032, "SiCl4(g)": -0.015, "SiCl2(g)": 0.0093}, "left_after_its_purge": {"Si*": 6.5, "N*": 3.0, "Zr(cyclo[CCHCHCHCH])*": 1.6}, "change_in_solids": {"ZrSi2(s)": 0.057, "ZrSi(s)": -0.054}}, {"dose": "H2", "gases_given_off_less_taken_up": {"H2(g)": -0.14, "HCl(g)": 0.025, "C2H4(g)": 0.016}, "left_after_its_purge": {"Si*": 6.6, "N*": 3.0, "Zr(cyclo[CCHCHCHCH])*": 1.4, "Zr(Cp)*": 0.23}, "change_in_solids": {"ZrSi2(s)": -0.052, "ZrSi(s)": 0.05}}]}, "simulated_window_up_to_400_°C": {"rev-vdW-DF2": "none", "r²SCAN+rVV10": "none", "optB88-vdW": "none", "RPBE": "none", "agreement": "No functional has one.", "rev-vdW-DF2, if every adsorbate crowds every other": "none", "rev-vdW-DF2, if a metal atom can join or leave the film with one halogen, as at a kink": "none"}}